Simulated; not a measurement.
{"material": "amorphous Ge₃₅Se₆₅", "nominal_atomic_percent": {"Ge": 35.0, "Se": 65.0}, "how_its_cells_were_made": "A learned potential (a NEP) cooled 6 melts of about 100 atoms (starting temperature 1200 K) at 0.7 K/ps, under 0.3 GPa, and another, PET-MAD, annealed them. VASP, in r²SCAN+rVV10 without spin, then relaxed each glass's atoms and volume at 0 K. The melts were cooled under a load, which was chosen to bring six trial glasses near their measured densities. So fast a quench leaves more disorder than a real glass has, and the composition may really crystallise or unmix.", "cell": "Number 5 of 6. One cell's values scatter about the glass's.", "atoms_in_the_cell": {"Ge": 35, "Se": 65}, "structure": {"method": "A learned potential's quench, last relaxed in r²SCAN+rVV10 by our DFT code.", "cubic_cell_side_angstrom": 14.582, "positions_angstrom": {"Ge": [[6.57, 11.31, 9.97], [14.16, 13.95, 13.65], [8.89, 0.1, 0.38], [3.35, 4.85, 9.35], [4.73, 13.23, 0.02], [5.09, 0.15, 6.25], [11.35, 9.19, 11.73], [11.34, 6.41, 14.02], [6.97, 0.14, 8.79], [7.97, 6.48, 3.96], [4.52, 5.62, 3.13], [5.73, 3.56, 14.5], [10.12, 5.7, 6.79], [7.97, 12.01, 1.75], [6.9, 3.72, 8.08], [0.31, 8.54, 5.05], [7.3, 8.79, 7.26], [12.86, 12.57, 11.2], [6.97, 6.45, 10.35], [9.86, 9.37, 0.43], [6.07, 0.36, 2.83], [7.77, 2.46, 12.08], [10.38, 3.6, 4.04], [12.8, 1.02, 4.66], [13.66, 11.02, 6.45], [14.49, 4.88, 9.01], [4.1, 10.99, 12.64], [2.75, 7.77, 11.76], [5.27, 11.71, 6.76], [2.21, 5.59, 5.87], [12.74, 13.68, 7.84], [11.75, 7.58, 3.25], [3.42, 6.3, 14.37], [14.25, 0.5, 1.94], [11.95, 5.83, 10.64]], "Se": [[14.24, 7.39, 3.14], [4.85, 7.31, 12.75], [14.27, 2.4, 3.4], [8.46, 4.31, 5.32], [3.87, 4.45, 7.08], [13.32, 1.41, 14.55], [5.91, 9.83, 5.56], [8.5, 1.82, 8.59], [5.7, 6.54, 4.95], [4.45, 11.41, 8.93], [9.75, 10.54, 12.87], [4.05, 0.29, 1.58], [6.15, 4.11, 2.28], [7.46, 13.42, 10.66], [2.18, 10.09, 11.61], [3.4, 3.97, 14.3], [11.62, 12.27, 6.28], [5.77, 7.48, 8.38], [0.12, 12.35, 8.14], [10.06, 4.22, 1.71], [14.11, 6.78, 10.38], [6.46, 12.66, 3.44], [11.54, 14.05, 9.86], [1.33, 6.77, 13.37], [5.46, 1.8, 4.65], [6.21, 10.08, 11.94], [7.17, 13.02, 14.27], [4.03, 7.47, 1.74], [13.29, 8.71, 6.83], [5.4, 4.31, 10.41], [4.73, 0.93, 8.46], [10.31, 7.57, 10.31], [9.77, 1.2, 13.18], [0.52, 10.87, 4.59], [12.82, 8.1, 13.26], [10.49, 1.25, 4.21], [9.06, 8.01, 5.83], [2.5, 7.94, 5.74], [8.35, 10.49, 8.62], [5.84, 1.51, 13.35], [12.29, 12.5, 13.48], [7.47, 4.62, 13.38], [7.83, 9.7, 1.68], [4.19, 10.95, 0.46], [11.77, 9.66, 1.71], [8.7, 5.11, 9.03], [3.95, 13.36, 12.38], [13.23, 13.58, 3.49], [0.03, 5.06, 6.64], [12.23, 4.05, 9.08], [11.4, 4.56, 12.57], [7.92, 1.56, 1.97], [12.1, 4.8, 4.9], [7.12, 13.39, 6.72], [2.65, 7.15, 9.47], [1.13, 13.52, 0.81], [13.33, 1.22, 6.97], [12.08, 5.5, 1.59], [2.51, 4.52, 3.76], [0.42, 13.61, 11.44], [9.16, 7.19, 14.4], [3.63, 12.98, 5.59], [10.1, 12.99, 1.6], [1.54, 3.47, 10.05], [12.8, 10.38, 10.26]]}}, "density": {"method": "The volume that VASP's r²SCAN+rVV10 gave after the learned potential's quench.", "known_error": "It was about 4% under the measured density in 32 chalcogenide glasses and films.", "g_per_cm3": 4.11}, "thermal_conductivity": {"method": "Calculated by the harmonic theory of Allen and Feldman, in r²SCAN+rVV10 without spin, by our plane-wave PAW DFT code. That relaxed the cell's atoms again at its volume, to 0.003 eV/Å, and found its force constants by perturbation theory, at 300 eV and Γ. They were interpolated to 4×4×4 wavevectors, with the long-ranged forces of the Born charges. A mode's diffusivity sums its couplings to the others by the heat flux, and we gave that sum's delta function a Gaussian's standard deviation of 0.41 meV, which is four spacings of the lower half of the modes. The modes have Bose–Einstein statistics, and the structure is frozen at every temperature. Anharmonicity, the long free paths of sound waves, any electrons' heat and a film's interfaces are left out.", "known_error": "It usually reads low, and it failed its check on changes. For about 35 chalcogenide glasses and films at room temperature, it gave a median of about 0.75 of the measured value, and 0.6 to 1.15 for eight in ten. Most bulk selenides read about 0.7, as did Ge₂Sb₂Te₅, the best-measured film, while one laboratory's films and two Te-rich glasses mostly read high. It followed the changes among bulk Ge–Ga–Se glasses, but among like tellurides it did worse than assuming none. Other temperatures are unchecked, and many such glasses soften or crystallise below 600 K.", "at_300_k_w_per_m_k": 0.148, "along_x_y_and_z_at_300_k_w_per_m_k": [0.102, 0.145, 0.197], "by_temperature_w_per_m_k": {"100 K": 0.129, "150 K": 0.139, "200 K": 0.144, "250 K": 0.147, "300 K": 0.148, "400 K": 0.15, "500 K": 0.15, "600 K": 0.151}}, "dielectric_response": {"method": "Perturbation theory in r²SCAN+rVV10 by our DFT code, on one shifted k-point, with the ions' part from the harmonic modes at Γ. One soft mode can dominate that part in a cell.", "known_error": "These weren't checked against measurements, and defect levels in a quenched cell's gap can inflate them. In 99 chalcogenide cells the electronic constant was a median 6% above that of a method in VASP, and the static one 9%.", "electronic_dielectric_constant": 6.35, "static_dielectric_constant": 9.66, "mean_born_charges_e": {"Ge": 2.32, "Se": -1.25}}, "run_times": ["r²SCAN+rVV10 relaxation, perturbation theory with a field and Allen–Feldman sums in our DFT code (100 atoms): 1,070 s on 16 vCPUs (AMD EPYC)."]}